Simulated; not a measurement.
{"formula": "K4ZrTe4", "space_group": "P4_2/nmc", "property": "relaxed structure and formation energy", "method": {"name": "r²SCAN+rVV10", "program": "dft"}, "notes": ["A learned potential took the relaxation's first steps, and DFT finished it. No distortion of lower symmetry was looked for, except any that an order of spins or orbitals brings, so the crystal may be unstable against one.", "The values with spin–orbit coupling rest on a further run, with no atom moved. All the others leave it out.", "The hull is built from a list of measured and predicted phases of these elements, in the same method. Most of those were relaxed by a learned potential and then loosely by DFT, which in a few left the potential's cell as it was.", "In our tests the cohesive energies of 22 transition metals missed by 0.4 eV per atom on average, and a compound carries its elements' errors in proportion.", "The formation energy is relative to bcc K, ω-Zr (lower in r²SCAN+rVV10 than its usual form) and trigonal Te.", "Our list of phases has no other structure of this formula, so none was compared.", "The gap in r²SCAN+rVV10 is typically 20 to 30% too narrow, by our tests."], "structure": {"origin_choice": 2, "cell": {"a": 9.932, "c": 7.55}, "sites": [["K", "8g", 0.25, 0.0253, 0.5837], ["Zr", "2a", 0.75, 0.25, 0.75], ["Te", "8g", 0.25, 0.5232, 0.0449]], "relaxed_in": "r²SCAN+rVV10", "before_relaxation": {"source": "a calculated one from the Alexandria database", "space_group": "P4_2/nmc", "origin_choice": 2, "cell": {"a": 10.03, "c": 7.782}, "sites": [["K", "8g", 0.25, 0.0232, 0.5913], ["Zr", "2a", 0.75, 0.25, 0.75], ["Te", "8g", 0.25, 0.5249, 0.0479]]}}, "values": {"formation_energy_eV_per_atom": -1.218, "energy_above_hull_meV_per_atom": 0, "cohesive_energy_eV_per_atom": 3.41, "band_gap_eV": 2.45, "gap_is_direct": true, "least_direct_gap_eV": 2.45, "density_g_per_cm3": 3.38, "volume_Å3_per_atom": 41.37, "magnetic_order": "none", "formation_energy_with_spin_orbit_eV_per_atom": -1.212, "band_gap_with_spin_orbit_eV": 2.38, "least_direct_gap_with_spin_orbit_eV": 2.38, "dimensions_of_bonding": 3, "is_polar": false, "nearest_neighbours_Å": {"Zr–Te": 2.73, "K–Te": 3.52}, "neighbours": {"K": "6 Te at 3.52 to 4.10 Å and 1 Zr at 3.72 Å [KTe₆ octahedron, uneven bonds, angles 70 to 101°]", "Zr": "4 Te at 2.73 Å [ZrTe₄ tetrahedron]", "Te": "1 Zr at 2.73 Å and 6 K at 3.52 to 4.10 Å"}, "lowest_mixture_of_other_formulas": [{"formula": "K2ZrTe3", "space_group": "P2_1/m", "share_of_atoms": 0.667, "formation_energy_eV_per_atom": -1.216, "structure_is_from": "OQMD"}, {"formula": "K2Te", "space_group": "Fm-3m", "share_of_atoms": 0.333, "formation_energy_eV_per_atom": -1.205, "structure_is_from": "the Materials Project"}], "energy_above_that_mixture_meV_per_atom": -6}, "notes_on_the_results": {"notes": ["The relaxed crystal is itself among the listed phases, one from Alexandria.", "No moments survive from a start with parallel spins.", "The band gap is direct, at Γ."], "on_the_method": {"known_error": "On compounds with a large volume per atom in our tests, it missed measured formation enthalpies by 0.06 eV per atom and volumes by 1.7% on average. Its competing phases and elements may have used any of our builds. Put on one zero, their energies agreed within 0.13 meV per atom in nine of ten, but about one magnetic run in fifty ended in another state."}}, "run_times": {"relaxation_and_ground_state": ["The learned potential PET-MAD, first guess at the structure, which DFT may not use (18 atoms): 17 s on 4 vCPUs (Intel Xeon).", "r²SCAN+rVV10 single point, 2 runs (18 atoms): 12 s (8 k-points) and 26 s (3×3×3 k-mesh, spin-polarised) on 4 vCPUs (Intel Xeon 6975P-C).", "r²SCAN+rVV10 relaxation (18 atoms, 3×3×3 k-mesh, 6 steps): 35 s on 4 vCPUs (Intel Xeon 6975P-C).", "r²SCAN+rVV10 relaxation (18 atoms, 54 k-points, 2 steps): 3 s on one H100 GPU.", "r²SCAN+rVV10 single point with band energies (18 atoms, 3×3×3 k-mesh, bands at 31 k-points): 53 s on 4 vCPUs (Intel Xeon 6975P-C).", "r²SCAN+rVV10 single point with band energies (18 atoms, 3×3×3 k-mesh, bands at 3 k-points): 3 s on one H100 GPU.", "r²SCAN+rVV10+SOC single point with band energies (18 atoms, 8 k-points, bands at 9 k-points): 80 s on 4 vCPUs (Intel Xeon Platinum 8488C).", "Together these used 15 vCPU-minutes and 6 s of an H100."]}}